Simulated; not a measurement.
{"formula": "BaEu2PtO5", "space_group": "P-4b2", "property": "electric field gradients and quadrupole couplings", "method": {"name": "r²SCAN", "program": "dft", "known_error": "In our tests on 74 crystals, none a known magnet or with a U, 83 quadrupole couplings lay typically 10% from the measured ones, but small ones can be far off, and in four salts with nearly degenerate d orbitals Fe's Mössbauer splittings were mostly 1.6 to 3 times too large."}, "notes": ["The gradients are for atoms at rest. Vzz is the tensor's principal value of largest size. A coupling is the size of eQVzz/h, for the isotope's tabulated quadrupole moment Q (Stone, IAEA, INDC(NDS)-0833, 2021). A site's number counts its element's sites in the structure's order.", "Spin–orbit coupling is left out, which can move the gradients at and beside Eu and Pt. In our tests it moved some heavy elements' by next to nothing, and Bi's in Bi₂Se₃ by over half.", "The gradients are those of the magnetic state, whose order, uneven filling of the orbitals or slight distortion can give a site a gradient or an asymmetry that the structure's symmetry forbids. Where it makes a site's atoms differ, the largest is given. An NQR line leaves out the hyperfine field of that order, which would split it.", "The remaining notes are on the crystal's structure and ground state.", "r²SCAN can make the volume of a compound of divalent Eu 5% too small. It also binds trivalent Eu too weakly, by about 0.6 eV for each Eu atom beyond its usual error, in our test against measurement.", "r²SCAN can choose the wrong magnetic order in a metal."], "caution": "Some of these results are doubtful; see the notes after them.", "values": {"sites": {"Ba": {"Vzz_1e21_V_per_m2": -5.3, "asymmetry": 0.0, "isotope": "137Ba", "quadrupole_coupling_size_MHz": 30.3, "highest_NQR_line_MHz": 15.1}, "Eu": {"Vzz_1e21_V_per_m2": null}, "Pt": {"Vzz_1e21_V_per_m2": null}, "O1": {"Vzz_1e21_V_per_m2": -2.11, "asymmetry": 0.0, "Vzz_axis": "along c", "isotope": "17O", "quadrupole_coupling_size_MHz": 1.31, "highest_NQR_line_MHz": 0.392}, "O2": {"Vzz_1e21_V_per_m2": 7.75, "asymmetry": 0.07, "Vzz_axis": "towards a neighbouring Pt", "isotope": "17O", "quadrupole_coupling_size_MHz": 4.8, "highest_NQR_line_MHz": 1.44}}}, "structure": {"cell": {"a": 6.7, "c": 5.905}, "sites": [["Ba", "2a", 0, 0, 0], ["Eu", "4h", 0.1767, 0.6767, 0.5], ["Pt", "2c", 0, 0.5, 0], ["O", "2b", 0, 0, 0.5], ["O", "8i", 0.1392, 0.3571, 0.2495]], "relaxed_in": "r²SCAN", "starting_structure": "a measured one from the Crystallography Open Database"}, "ground_state": {"method": "r²SCAN", "program": "dft", "energy_above_hull_meV_per_atom": 0, "magnetic_order": "ferromagnetic"}, "notes_on_the_results": {"notes": ["In 10²¹ V/m², Vzz comes out as −7.63 (asymmetry 0.60) at Eu. That isn't given as a value, since the f shell isn't half full, and this calculation can't be relied on for which of its orbitals are filled.", "In 10²¹ V/m², Vzz comes out as +17.8 (asymmetry 0.41) at Pt. That isn't given as a value, since it's what is left of large parts that cancel, on which our codes have disagreed.", "By Löwdin's projections, O1's p orbital along the axis of Vzz holds 1.69 electrons, and the two across it 1.62 each on average; O2's p orbital along the axis of Vzz holds 1.52 electrons, and the two across it 1.70 each on average. These counts move charge from anions to cations, so they compare only between sites with like neighbours, and to about 0.03 electron. In our tests an imbalance of under 0.2 electron followed the gradient poorly.", "At Ba, a coarser mesh of k-points may change the gradient by up to a quarter, or by 0.04 × 10²¹ V/m² where it is small.", "The remaining notes are on the crystal's structure and ground state.", "The crystal's structure is within 0.1 Å of space group P4/mbm.", "Its Eu has a moment of about 6 μB, which marks it as trivalent, or nearly so. The real trivalent ion has no moment in its ground state, since its orbital moment, which is left out here, cancels its spin. r²SCAN also puts its one empty majority-spin 4f level at or just above the Fermi level, which closes any real gap or makes it far too narrow.", "r²SCAN puts europium's filled 4f states too high, which often closes a gap, and then makes its magnetic order unreliable. In that functional the crystal's electrons nearly fill whole bands, so the real one may well be a semiconductor."]}, "run_times": {"this_property": ["r²SCAN single point with electric field gradients, 2 runs (18 atoms, spin-polarised): 1.9 min (320 k-points) and 3.5 min (686 k-points) on 16 vCPUs (AMD EPYC).", "r²SCAN single point (18 atoms, 384 k-points, spin-polarised): 2.6 min on 16 vCPUs (AMD EPYC).", "Together these used 2.1 vCPU-hours."]}}